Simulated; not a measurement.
{"formula": "MgNiRuSn", "space_group": "F-43m", "property": "orbital make-up of the electronic states", "method": {"name": "r²SCAN, with Löwdin's projections of the states", "program": "our DFT code", "known_error": "In our tests on 61 crystals, our DFT code and VASP agreed within 0.05 eV on a centre and 1 point on a share nine times in ten, but another choice of orbitals often changes a share by 10 to 60% of itself, and typically moves a centre by 0.1 eV, or by 0.3 for an early metal's d and 0.7 for a metal's p."}, "notes": ["Our DFT code projects the states on free atoms' orbitals, made orthogonal by Löwdin's method, and our own script averages over energy, so counts and shares are approximate.", "A shell's centre is the mean energy of the middle 80% of its filled states, over all its element's atoms, and its marks are the means around their 10% and 90% points. Its count includes its share of the bonds, so a formally empty shell has one too.", "Energies are from the Fermi level, and states are counted down to −12 eV, or −17 for Sn 5s and Sn 5p. A shell may have gaps between its marks, so its centre is a mean and needn't be a level. Weight in a distant band can pull a mark far out, and the centre too.", "Densities of states are of both spins, and are converged to about 5%, except beside narrow peaks and in dips. Those at the Fermi level are averaged over about 0.1 eV, so beside a steep edge they take in its tail.", "The rest of the states lies in shells that aren't named, such as most elements' outer s, or in no orbital, as between the atoms. Most metals' empty p shells aren't projected on, so their neighbours' counts and shares take in part of that weight.", "These states are calculated without spin–orbit coupling, which would split Sn 5p."], "values": {"filled_shells": {"Ni 3d": {"electrons_per_atom": 9.0, "centre_eV": -2.09, "lower_mark_eV": -3.4, "upper_mark_eV": -1.3}, "Ru 4d": {"electrons_per_atom": 7.9, "centre_eV": -2.25, "lower_mark_eV": -4.6, "upper_mark_eV": -1.0}, "Sn 5s": {"electrons_per_atom": 1.4, "centre_eV": -8.81, "lower_mark_eV": -10.1, "upper_mark_eV": -5.2}, "Sn 5p": {"electrons_per_atom": 3.1, "centre_eV": -4.28, "lower_mark_eV": -6.1, "upper_mark_eV": -2.0}}, "states_at_the_fermi_level_per_eV_per_atom": 0.47, "mean_states_per_eV_per_atom_in_ranges_from_the_fermi_level": {"−1.5 to 0 eV": 0.86, "−0.3 to 0 eV": 0.35, "0 to 0.3 eV": 0.57, "0 to 1.5 eV": 0.47}, "shares_at_the_fermi_level_percent": {"Ru 4d": 42, "Ni 3d": 33, "Sn 5p": 14, "Sn 5s": 1, "the rest": 10}, "states_at_the_fermi_level_per_eV_per_atom_of_its_element": {"Ni 3d": 0.61, "Ru 4d": 0.78, "Sn 5s": 0.02, "Sn 5p": 0.27}}, "structure": {"cell": {"a": 6.203}, "sites": [["Mg", "4a", 0, 0, 0], ["Ni", "4c", 0.25, 0.25, 0.25], ["Ru", "4d", 0.75, 0.75, 0.75], ["Sn", "4b", 0.5, 0.5, 0.5]], "relaxed_in": "r²SCAN", "starting_structure": "a calculated one from the Open Quantum Materials Database"}, "ground_state": {"method": "r²SCAN", "program": "our DFT code", "energy_above_hull_meV_per_atom": 44, "magnetic_order": "none"}, "notes_on_the_results": {"notes": ["Within 1.5 eV of the Fermi level the density of states, per eV and atom and averaged over about 0.1 eV, is highest (3.11) at the lower end of that range. Within 1.5 eV of the Fermi level it is lowest (0.21) at −0.30 eV."]}, "run_times": {"this_property": ["Our DFT code, r²SCAN single point with density of states (4 atoms, 10×10×10 k-mesh, 18×18×18 k-mesh for the density of states): 19 s on 4 vCPUs (AMD EPYC)."]}}